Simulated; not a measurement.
{"material": "amorphous Ge₀.₈Si₀.₂O₂ on 4H-SiC", "family": "amorphous insulators on GaN and silicon carbide", "design": {"channel": "4H-SiC", "host": "Ge", "guest": "Si", "share": 0.2, "nitrogen": 0}, "what": "one cell of amorphous Ge₀.₈Si₀.₂O₂", "formula": "Ge32O80Si8", "method": "Quenched from the melt with the learned potential PET-MAD, which also gave the vibrations, and relaxed with its cell in r²SCAN (our DFT code). The gap with vibrations is from one snapshot, so its difference from the gap at rest is noisy. A gap is at Γ. It passes over one filled level for every 20 anions, and up to as many empty ones that are spread over fewer than ten atoms. The optical permittivity is from r²SCAN in VASP.", "check_against_measurements": {"summary": "Barriers for holes were compared with 18 photoemission values from three groups, mostly of simple oxides on GaN. A change of insulator within one group's values was 0.63 eV off, against 1.03 eV for predicting no change, but among the metal oxides alone it was hardly better than predicting no change. Barriers for electrons failed the same check (1.6 eV off, no better than no change), and oxynitrides, the interface's own dipole and the other properties are unchecked.", "properties": {"barrier for holes": {"bar": "missed, with an error in a change of 0.63 eV, where 0.5 was allowed and predicting no change gives 1.03", "least_change_taken_as_resolved": "0.65 eV"}}, "failed": {"barrier for electrons": "an error in a change of 1.63 eV, against a bar of 0.50 and 1.60 for predicting no change"}}, "known_limit": "Against 12 measured cases on GaN and SiC, ten of this method's conduction edges were within about 0.8 eV, as often high as low. MgO's was about 3 eV too low, and that of an oxide of Al and Ti 1.5 eV too high. So a change in the barrier for electrons between insulators was no better than predicting none.", "caveats": ["By our own rule, a cell is partly crystallised if its cations' strongest Bragg peak is over half a perfect crystal's. Glassy ones have 0.15 to 0.4 of it, and some lie between.", "The hybrid's gaps of these glasses can miss those of real films by about 2 eV either way. Silica's is 9.9 eV against a measured 8.9 (Afanas'ev and Stesmans, 2000), and MgO's barriers on GaN are 2.3 eV for holes and 0.1 for electrons, against a measured 1.2 and 2.8 (Supardan and colleagues, 2019)."], "quench_ps": 14.7, "partly_crystallised": false, "density_g_cm3": 3.422, "optical_permittivity_zz": 2.506, "gap_ev": {"r2scan": 3.85, "hse06": 5.066, "dielectric_dependent_pbe0": 7.435, "dielectric_dependent_pbe0_with_vibrations": 7.083}, "cations": {"Ge": {"anions_around": 4.062, "median_bond_angstrom": 1.75}, "Si": {"anions_around": 4.0, "median_bond_angstrom": 1.622}}, "largest_force_left_ev_angstrom": 0.013, "structure_from_learned_potential": {"lattice_angstrom": [[12.36, 0.0, 0.0], [0.0, 12.36, 0.0], [0.0, 0.0, 12.36]], "sites_fractional": [["O", 0.6149, 0.4884, 0.3533], ["O", 0.2461, 0.5116, 0.2659], ["O", 0.4525, 0.8772, 0.7403], ["O", 0.4529, 0.6084, 0.5064], ["O", 0.8757, 0.815, 0.93], ["O", 0.6812, 0.5266, 0.9547], ["O", 0.2504, 0.1698, 0.063], ["Si", 0.0448, 0.0328, 0.1688], ["O", 0.9386, 0.6848, 0.1093], ["O", 0.5402, 0.8779, 0.1818], ["O", 0.8868, 0.3341, 0.2678], ["O", 0.7355, 0.3187, 0.9819], ["O", 0.1897, 0.4504, 0.6284], ["O", 0.654, 0.7973, 0.8399], ["Ge", 0.8376, 0.2846, 0.483], ["O", 0.2776, 0.0186, 0.6557], ["Ge", 0.8566, 0.9186, 0.2746], ["Ge", 0.5819, 0.8394, 0.3086], ["O", 0.1407, 0.9492, 0.1377], ["O", 0.2777, 0.2888, 0.2324], ["O", 0.0929, 0.2682, 0.9165], ["Si", 0.318, 0.2703, 0.1086], ["Si", 0.26, 0.4869, 0.9787], ["Ge", 0.0791, 0.0028, 0.8093], ["Ge", 0.3708, 0.6508, 0.9519], ["O", 0.6461, 0.8555, 0.6178], ["Ge", 0.419, 0.9278, 0.131], ["O", 0.8423, 0.4858, 0.106], ["O", 0.8988, 0.9792, 0.3957], ["Ge", 0.9994, 0.0806, 0.4104], ["Ge", 0.3766, 0.7202, 0.4601], ["Ge", 0.8713, 0.5843, 0.7586], ["O", 0.3312, 0.8258, 0.0783], ["O", 0.3226, 0.376, 0.4471], ["O", 0.3317, 0.9447, 0.2447], ["O", 0.0403, 0.3761, 0.0971], ["Ge", 0.1364, 0.1535, 0.9848], ["O", 0.9605, 0.0375, 0.8787], ["O", 0.6557, 0.9358, 0.3922], ["O", 0.847, 0.7801, 0.2862], ["Si", 0.575, 0.4398, 0.2375], ["O", 0.6527, 0.3389, 0.2029], ["Ge", 0.2534, 0.6463, 0.3063], ["O", 0.8015, 0.5808, 0.2858], ["O", 0.7978, 0.9524, 0.7792], ["Ge", 0.7365, 0.0568, 0.118], ["O", 0.501, 0.8193, 0.4315], ["O", 0.9901, 0.5285, 0.7129], ["O", 0.0104, 0.5112, 0.2852], ["Ge", 0.695, 0.3891, 0.6746], ["Ge", 0.0058, 0.4692, 0.4214], ["O", 0.6263, 0.318, 0.7742], ["Ge", 0.5699, 0.7987, 0.7268], ["Ge", 0.234, 0.8557, 0.1832], ["O", 0.8823, 0.4199, 0.4723], ["O", 0.7387, 0.2398, 0.391], ["O", 0.1709, 0.7417, 0.2373], ["O", 0.8414, 0.719, 0.7213], ["Ge", 0.6794, 0.2407, 0.8786], ["O", 0.4815, 0.0051, 0.5553], ["O", 0.0436, 0.5792, 0.5027], ["Ge", 0.7927, 0.8166, 0.8151], ["Ge", 0.3227, 0.3991, 0.3078], ["O", 0.7824, 0.1579, 0.8266], ["O", 0.0538, 0.0995, 0.2815], ["O", 0.1353, 0.4733, 0.937], ["O", 0.4432, 0.0265, 0.0345], ["Ge", 0.947, 0.4311, 0.1866], ["Ge", 0.206, 0.3541, 0.5253], ["O", 0.3324, 0.8177, 0.5566], ["O", 0.0986, 0.3619, 0.4332], ["O", 0.8774, 0.5954, 0.903], ["O", 0.3023, 0.7474, 0.8683], ["O", 0.5104, 0.6635, 0.9865], ["Si", 0.045, 0.3804, 0.9647], ["O", 0.5525, 0.6611, 0.7001], ["O", 0.033, 0.1199, 0.0734], ["Ge", 0.6889, 0.6063, 0.3682], ["O", 0.6348, 0.7123, 0.2906], ["Si", 0.6178, 0.6033, 0.0419], ["O", 0.8127, 0.159, 0.1789], ["O", 0.608, 0.1116, 0.1314], ["Si", 0.8301, 0.0439, 0.8697], ["O", 0.6861, 0.638, 0.5055], ["O", 0.5689, 0.1666, 0.9278], ["O", 0.0832, 0.7027, 0.9293], ["O", 0.3822, 0.7112, 0.3117], ["O", 0.71, 0.6896, 0.0878], ["Ge", 0.5804, 0.9164, 0.5103], ["O", 0.1161, 0.04, 0.48], ["O", 0.0681, 0.0814, 0.6929], ["Ge", 0.816, 0.6825, 0.1847], ["O", 0.4532, 0.4033, 0.2577], ["Ge", 0.9488, 0.7014, 0.9705], ["O", 0.944, 0.1894, 0.4825], ["O", 0.5938, 0.4526, 0.5997], ["O", 0.1781, 0.0527, 0.8959], ["O", 0.5766, 0.5294, 0.1423], ["O", 0.7738, 0.022, 0.9876], ["O", 0.2439, 0.6563, 0.4488], ["O", 0.2965, 0.378, 0.0386], ["Ge", 0.1714, 0.0947, 0.598], ["Ge", 0.1673, 0.7445, 0.8213], ["Ge", 0.3807, 0.9294, 0.6268], ["Ge", 0.7623, 0.2679, 0.2537], ["O", 0.2182, 0.2267, 0.5842], ["Ge", 0.8005, 0.4468, 0.9745], ["O", 0.7685, 0.4912, 0.7413], ["O", 0.9394, 0.9559, 0.1677], ["O", 0.1647, 0.6695, 0.7001], ["O", 0.3445, 0.5244, 0.8825], ["O", 0.7346, 0.9476, 0.2077], ["O", 0.2819, 0.5972, 0.0538], ["Si", 0.5148, 0.138, 0.0438], ["Ge", 0.5708, 0.5898, 0.5791], ["O", 0.9248, 0.3985, 0.915], ["O", 0.1111, 0.8685, 0.7794], ["Ge", 0.1026, 0.5627, 0.6322], ["O", 0.4435, 0.2355, 0.0926], ["O", 0.7712, 0.2907, 0.6076]]}, "structure_after_r2scan": {"lattice_angstrom": [[12.244, 0.381, -0.034], [0.381, 12.337, -0.121], [-0.034, -0.121, 12.311]], "sites_fractional": [["O", 0.6213, 0.5016, 0.3501], ["O", 0.2393, 0.5195, 0.287], ["O", 0.4541, 0.8885, 0.7592], ["O", 0.4686, 0.6186, 0.487], ["O", 0.8693, 0.8113, 0.9365], ["O", 0.6818, 0.5279, 0.9538], ["O", 0.2424, 0.1744, 0.0705], ["Si", 0.0377, 0.032, 0.1571], ["O", 0.942, 0.6651, 0.1055], ["O", 0.5415, 0.8788, 0.1731], ["O", 0.8921, 0.3181, 0.2624], ["O", 0.7312, 0.3125, 0.9864], ["O", 0.1981, 0.4433, 0.6323], ["O", 0.654, 0.7926, 0.8394], ["Ge", 0.8432, 0.2885, 0.4863], ["O", 0.2626, 0.0103, 0.6709], ["Ge", 0.8671, 0.9126, 0.2737], ["Ge", 0.5987, 0.8635, 0.3008], ["O", 0.1304, 0.9421, 0.1138], ["O", 0.2797, 0.2966, 0.2387], ["O", 0.0995, 0.2697, 0.9094], ["Si", 0.3106, 0.2743, 0.1123], ["Si", 0.2527, 0.4938, 0.9834], ["Ge", 0.0761, 0.0041, 0.8076], ["Ge", 0.3634, 0.6565, 0.9605], ["O", 0.6312, 0.8477, 0.6113], ["Ge", 0.4178, 0.9257, 0.1182], ["O", 0.8354, 0.4756, 0.111], ["O", 0.9083, 0.975, 0.3939], ["Ge", 0.0058, 0.0749, 0.4064], ["Ge", 0.3893, 0.7358, 0.4476], ["Ge", 0.872, 0.5787, 0.7569], ["O", 0.3368, 0.8187, 0.0656], ["O", 0.3311, 0.3685, 0.4524], ["O", 0.3222, 0.9489, 0.2255], ["O", 0.0427, 0.3702, 0.0931], ["Ge", 0.1335, 0.1551, 0.985], ["O", 0.956, 0.0303, 0.8814], ["O", 0.6481, 0.958, 0.4013], ["O", 0.8744, 0.7747, 0.2787], ["Si", 0.575, 0.4488, 0.239], ["O", 0.6507, 0.3402, 0.2044], ["Ge", 0.2563, 0.6578, 0.3056], ["O", 0.8119, 0.5812, 0.29], ["O", 0.7929, 0.9469, 0.7801], ["Ge", 0.733, 0.0467, 0.1232], ["O", 0.4951, 0.8407, 0.4105], ["O", 0.9884, 0.5137, 0.703], ["O", 0.0134, 0.4959, 0.284], ["Ge", 0.6956, 0.3909, 0.6784], ["Ge", 0.0111, 0.4625, 0.4213], ["O", 0.6248, 0.3253, 0.7774], ["Ge", 0.5657, 0.7974, 0.7278], ["Ge", 0.2321, 0.8545, 0.1667], ["O", 0.8859, 0.4211, 0.4709], ["O", 0.7394, 0.2512, 0.397], ["O", 0.1706, 0.7495, 0.2289], ["O", 0.8457, 0.7153, 0.7193], ["Ge", 0.672, 0.2403, 0.8804], ["O", 0.4681, 0.0154, 0.5674], ["O", 0.0534, 0.5736, 0.4986], ["Ge", 0.792, 0.8118, 0.8163], ["Ge", 0.3252, 0.4046, 0.3159], ["O", 0.7752, 0.1522, 0.8271], ["O", 0.0588, 0.0857, 0.2762], ["O", 0.127, 0.4788, 0.9386], ["O", 0.4391, 0.0248, 0.0234], ["Ge", 0.9462, 0.4192, 0.1874], ["Ge", 0.2149, 0.3446, 0.5288], ["O", 0.3695, 0.8129, 0.572], ["O", 0.1056, 0.3508, 0.4365], ["O", 0.886, 0.5928, 0.8991], ["O", 0.2986, 0.7458, 0.8639], ["O", 0.5054, 0.6663, 0.9883], ["Si", 0.0447, 0.3818, 0.9611], ["O", 0.5487, 0.6603, 0.6995], ["O", 0.0254, 0.1271, 0.0698], ["Ge", 0.6975, 0.6135, 0.3717], ["O", 0.6614, 0.7338, 0.3014], ["Si", 0.6165, 0.6067, 0.0438], ["O", 0.8032, 0.1453, 0.1919], ["O", 0.5999, 0.1008, 0.1314], ["Si", 0.8246, 0.0373, 0.8716], ["O", 0.6976, 0.6324, 0.5119], ["O", 0.5637, 0.168, 0.9272], ["O", 0.0861, 0.7086, 0.9308], ["O", 0.3886, 0.7072, 0.298], ["O", 0.7086, 0.6884, 0.0924], ["Ge", 0.5656, 0.9238, 0.5099], ["O", 0.1228, 0.0351, 0.4811], ["O", 0.0581, 0.0891, 0.6954], ["Ge", 0.8211, 0.6776, 0.1854], ["O", 0.4533, 0.4174, 0.2625], ["Ge", 0.9515, 0.6959, 0.9695], ["O", 0.9507, 0.1875, 0.4796], ["O", 0.5947, 0.4526, 0.5963], ["O", 0.1756, 0.0494, 0.8966], ["O", 0.5753, 0.5338, 0.1416], ["O", 0.7678, 0.0179, 0.9895], ["O", 0.249, 0.6955, 0.4445], ["O", 0.2876, 0.3834, 0.0447], ["Ge", 0.165, 0.0949, 0.6028], ["Ge", 0.1629, 0.7446, 0.8179], ["Ge", 0.381, 0.9341, 0.643], ["Ge", 0.7618, 0.2667, 0.2582], ["O", 0.2255, 0.2175, 0.5882], ["Ge", 0.7951, 0.4366, 0.9791], ["O", 0.7644, 0.4955, 0.7418], ["O", 0.928, 0.9641, 0.1592], ["O", 0.1549, 0.6647, 0.6995], ["O", 0.3397, 0.527, 0.891], ["O", 0.7327, 0.9366, 0.2166], ["O", 0.2726, 0.6044, 0.0604], ["Si", 0.5092, 0.1335, 0.0401], ["Ge", 0.5757, 0.5919, 0.5759], ["O", 0.9198, 0.3929, 0.9135], ["O", 0.1046, 0.8685, 0.772], ["Ge", 0.1026, 0.5549, 0.6327], ["O", 0.4369, 0.2338, 0.0926], ["O", 0.7836, 0.2931, 0.6147]]}, "run_times": ["r²SCAN and HSE06 on the channel's crystal in our DFT code (8 atoms): 8 s on 16 vCPUs (Intel Xeon).", "melt, quench and vibrations of the glass with PET-MAD, 6 runs (120 atoms): 2,340 to 3,196 s each on 4 vCPUs (AMD EPYC).", "r²SCAN relaxation of the glass in our DFT code, 6 runs (120 atoms): 107 to 389 s each on 16 vCPUs (AMD EPYC, Intel Xeon).", "levels of the glass in our DFT code, once with HSE06 and twice with dielectric-dependent PBE0, 6 runs (120 atoms): 426 to 855 s each on 16 vCPUs (AMD EPYC, Intel Xeon).", "melt and quench of the insulator on the channel with PET-MAD, 10 runs (285 atoms): 647 to 4,274 s each on 16 vCPUs (AMD EPYC, Intel Xeon).", "r²SCAN relaxation of the stack in our DFT code, 10 runs (381 atoms): 244 to 818 s each on 16 vCPUs (Intel Xeon)."]}